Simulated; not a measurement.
{"formula": "C16H12N2NiO8S4", "space_group": "P-1", "property": "spin–orbit splittings at the band edges", "method": {"name": "r²SCAN with spin–orbit coupling", "program": "dft", "known_error": "In our tests on 11 semiconductors with no atom heavier than tellurium, r²SCAN's split-off energies were typically 5% under the measured ones (in Carrier and Wei, arXiv:cond-mat/0403409), while its gaps are usually too narrow, and its spin splittings have had only one test against measurement (Sakano et al., arXiv:1205.3005)."}, "notes": ["The bands, and so the gap, were made self-consistent with spin–orbit coupling, with no atom moved.", "The crystal has an inversion, which with time reversal keeps every level twofold, so no band's spins are split.", "Coordinates of k are in the reciprocal axes of the conventional cell."], "caution": "The crystal's structure or ground state is in some doubt; see the notes after the results.", "values": {"r²SCAN_gap_without_the_coupling_eV": 1.3, "r²SCAN_gap_with_the_coupling_eV": 1.28, "valence_top_at": "zone-boundary point k = (0.5, 0, 0)", "conduction_bottom_at": "zone-boundary point k = (0.5, 0, 0.5)", "valence_split_off_energy_eV": 0.17, "valence_spin_splitting_meV": 0, "valence_spin_splitting_coefficient_α_eV_Å": 0, "conduction_spin_splitting_meV": 0, "conduction_spin_splitting_coefficient_α_eV_Å": 0}, "structure": {"cell": {"a": 6.959, "b": 7.359, "c": 9.917, "alpha": 77.44, "beta": 71.78, "gamma": 86.92}, "sites": [["N", "2i", 0.4444, 0.5951, 0.6846], ["H", "2i", 0.1197, 0.8956, 0.4821], ["H", "2i", 0.1911, 0.5271, 0.8641], ["H", "2i", 0.2945, 0.329, 0.0533], ["H", "2i", 0.3047, 0.3294, 0.4945], ["H", "2i", 0.4678, 0.4897, 0.2612], ["H", "2i", 0.4893, 0.8737, 0.3625], ["Ni", "1a", 0, 0, 0], ["C", "2i", 0.0939, 0.263, 0.2424], ["C", "2i", 0.1251, 0.7155, 0.6826], ["C", "2i", 0.1599, 0.7085, 0.2173], ["C", "2i", 0.2123, 0.8105, 0.5401], ["C", "2i", 0.247, 0.606, 0.7539], ["C", "2i", 0.3382, 0.7486, 0.0776], ["C", "2i", 0.4189, 0.7986, 0.4728], ["C", "2i", 0.4662, 0.3113, 0.4516], ["O", "2i", 0.1492, 0.3529, 0.1049], ["O", "2i", 0.1815, 0.5949, 0.3219], ["O", "2i", 0.2056, 0.1705, 0.302], ["O", "2i", 0.4947, 0.6595, 0.0779], ["S", "2i", 0.0599, 0.1729, 0.7848], ["S", "2i", 0.3096, 0.9119, 0.935]], "relaxed_in": "r²SCAN+rVV10", "starting_structure": "a measured one from the Crystallography Open Database"}, "ground_state": {"method": "r²SCAN+rVV10", "program": "dft", "energy_above_hull_meV_per_atom": 208, "magnetic_order": "none"}, "notes_on_the_results": {"notes": ["Without the coupling, the valence edge at the zone-boundary point k = (0.5, 0, 0) has three levels within 183 meV. With it, the second pair of levels there lies 120 meV lower than the first, and the third 266 meV lower. That fits one threefold level which the crystal field has split, with a split-off energy of 166 meV, though the levels' orbitals weren't examined.", "Without the coupling, the conduction edge isn't a threefold level that lies clear of the other bands, so it gets no split-off energy.", "The remaining notes are on the crystal's structure and ground state.", "In our tests on crystals of molecules, so narrow a gap in r²SCAN+rVV10 was typically 40 to 50% narrower than HSE06's."]}, "run_times": {"this_property": ["r²SCAN single point, 2 runs (43 atoms): 8 s (24 k-points) and 19 s (100 k-points) on 16 vCPUs (AMD EPYC).", "r²SCAN single point with band energies, 3 runs (43 atoms, 24 k-points): from 11 s (bands at 15 k-points) to 20 s (bands at 68 k-points) on 16 vCPUs, summing to 47 s.", "r²SCAN+SOC single point with band energies (43 atoms, 24 k-points, with a search for the band edges over many further k-points): 41 s on 16 vCPUs (Intel Xeon).", "Together these used 31 vCPU-minutes."]}}